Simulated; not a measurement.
{"formula": "HoNiSb", "space_group": "F-43m", "property": "relaxed structure and ground state", "method": {"name": "LAK", "program": "VASP 6.6.1", "in_general": "The crystal is relaxed with density functional theory in VASP, a plane-wave PAW code, using LAK, a meta-GGA functional, with spin. DFT starts from a learned potential's guess (PET-MAD or PET-OMat) where that lies near the starting structure, and from the starting structure too where the guess goes far. A few collinear magnetic orders are tried wherever a moment survives, and the relaxation keeps the starting symmetry unless such an order lowers it. All this is at 0 K, for perfectly ordered crystals, without zero-point energy, spin–orbit coupling, a Hubbard U or long-range dispersion forces. VASP gives the energies, forces and stresses, and our own optimiser moves the atoms and the cell, with the stress corrected for the finite cutoff.", "caveats": ["Holding 4f in the core can leave false steps in formation energy against La and Lu, which keep it in the valence. We haven't measured them in LAK. A frozen 4f shell overstates the lanthanides' contraction. In our r²SCAN tests against measured cells, insulators' volumes were typically 2% too large with Pr or Nd and 1 to 2% too small with Dy to Tm, against 0.5% too large with Y, La or Lu.", "Our PAW files hold the 4f electrons of Ho in the core, as those of a trivalent ion, so its 4f moments and levels are left out unless a method treats that shell by name."]}, "notes": ["Ho is calculated as trivalent, with its 4f electrons held in the core, so their moment and levels are left out.", "Holding 4f in the core can leave false steps in formation energy against La and Lu, which keep it in the valence. We haven't measured them in LAK. A frozen 4f shell overstates the lanthanides' contraction. In our r²SCAN tests against measured cells, insulators' volumes were typically 2% too large with Pr or Nd and 1 to 2% too small with Dy to Tm, against 0.5% too large with Y, La or Lu."], "values": {"volume_Å3_per_atom": 21.64, "density_g_per_cm3": 8.83, "formation_energy_eV_per_atom": -0.868, "band_gap_eV": 0.52, "least_direct_gap_eV": 1.31, "magnetic_order_without_4f_moments": "none"}, "structure": {"cell": {"a": 6.38}, "sites": [["Ho", "4a", 0, 0, 0], ["Ni", "4c", 0.25, 0.25, 0.25], ["Sb", "4b", 0.5, 0.5, 0.5]], "relaxed_in": "LAK", "starting_structure": "a measured one from the Crystallography Open Database", "before_relaxation": {"space_group": "F-43m", "cell": {"a": 6.29}, "sites": [["Ho", "4a", 0, 0, 0], ["Ni", "4c", 0.25, 0.25, 0.25], ["Sb", "4b", 0.5, 0.5, 0.5]]}}, "measured": ["Measured at an unlisted temperature: a = 6.290 Å (Proc. Rare Earth Res. Conf., 11th 2, 642, 1974; COD 1537832). The relaxed volume is 4.3% larger."], "notes_on_the_results": {"notes": ["Relaxed HoNiSb: space group F-43m, 3 atoms in the primitive cell, 21.64 Å³ per atom, 8.83 g/cm³", "Neighbours: Ho has 4 Ni at 2.76 Å and 6 Sb at 3.19 Å. Ni has 4 Ho at 2.76 Å and 4 Sb at 2.76 Å. Sb has 4 Ni at 2.76 Å and 6 Ho at 3.19 Å.", "Formation energy: −0.868 eV per atom, from hcp Ho (space group P6_3/mmc, with weak ferromagnetic 5d moments in LAK), ferromagnetic fcc Ni (space group Fm-3m) and rhombohedral Sb (space group R-3m).", "Magnetism: no moments survive from a start with parallel spins. Ho's 4f moment is left out, since its 4f electrons are held in the core.", "Band gap (LAK): 0.52 eV, indirect, from Γ to a point near k = (0.83, 0, 0). The least direct gap is 1.31 eV, at a point near k = (0.13, 0.04, 0.01). Here k is in the reciprocal axes of the conventional cell."]}, "run_times": {"this_calculation": ["The learned potential PET-OMat, first guess at the structure, which DFT may not use (3 atoms): 7 s on 4 vCPUs (Intel Xeon).", "VASP, LAK single point, 3 runs (3 atoms): from 95 s (7×7×7 k-mesh) to 1.9 min (8×8×8 k-mesh) on 4 vCPUs (AMD EPYC), summing to 5.3 min.", "The learned potential PET-OMat, finite-difference Hessian to precondition DFT's relaxation (3 atoms): 10 s on 4 vCPUs (AMD EPYC).", "VASP, LAK relaxation (3 atoms, 6×6×6 k-mesh, 4 steps): 4.5 min on 4 vCPUs (AMD EPYC).", "VASP, LAK single point with band energies (3 atoms, 7×7×7 k-mesh, bands at 102 k-points): 5.5 min on 4 vCPUs (AMD EPYC).", "Together these used 62 vCPU-minutes."]}}